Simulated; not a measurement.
{"formula": "Rb2AgVS4", "space_group": "Fddd", "property": "the gap in a hybrid whose share of exact exchange follows the crystal's screening", "method": {"name": "a dielectric-dependent hybrid, starting from the crystal as relaxed in r²SCAN+rVV10", "program": "dft", "run_in": "DD-r²SCANH with spin–orbit coupling", "in_general": "DD-r²SCANH is r²SCAN with a share 1/ε∞ of exact exchange at every range. Elements beyond Ni bring spin–orbit coupling, except beside some lanthanides. Zero-point motion, narrowing wide gaps by up to 1 eV, is omitted. Allowing for both, over 39 solids (Riemelmoser et al., 2026, Nat. Commun. 17, 8323) its mean error was 0.1 eV for gaps under 4.5 eV and 0.4 above. HSE06 rivals it only below 2 eV. The DFT code gives the permittivity and the levels, and our own scripts find the band edges among them.", "caveats": ["This hybrid has no fitted number, but its authors chose r²SCAN as its base by agreement with measured band gaps, and this crystal may have been among those compared."]}, "structure": {"origin_choice": 2, "cell": {"a": 5.784, "b": 13.261, "c": 22.892}, "sites": [["Rb", "16g", 0.125, 0.125, 0.4439], ["Ag", "8a", 0.125, 0.125, 0.125], ["V", "8b", 0.125, 0.125, 0.625], ["S", "32h", 0.0796, 0.2773, 0.9309]], "relaxed_in": "r²SCAN+rVV10", "starting_structure": "a measured one from the Crystallography Open Database"}, "values": {"band_gap_by_DD-r²SCANH_in_eV": 3.13, "excess_of_the_least_direct_gap_over_the_band_gap_by_DD-r²SCANH_in_eV": 0.12, "electronic_permittivity_by_r²SCAN": 4.29}, "notes_on_the_results": {"notes": ["The DFT code calculated the crystal as relaxed in r²SCAN+rVV10, with no atom moved, in the dielectric-dependent hybrid DD-r²SCANH, which here is r²SCAN with 23.3% exact exchange at every range.", "That share is the inverse of the electronic permittivity, which by perturbation theory in r²SCAN is 4.29, the mean of the principal values 3.71, 3.94 and 5.23.", "Band gap in DD-r²SCANH, with spin–orbit coupling: 3.13 eV, indirect, from a point near k = (0.49, 0, 0.01) to a point near k = (0, 0.67, 0). The least direct gap is 3.25 eV, at a point near k = (0.49, 0, 0.01). Without the coupling the band gap is 3.14 eV. The change that the coupling makes was found on a coarser k-mesh. Here k is in the reciprocal axes of the conventional cell."]}, "run_times": {"this_calculation": ["r²SCAN DFPT permittivity and Born charges with their ground state (16 atoms, 40 k-points, further k-points of its own for the field's response): 15 s on 16 vCPUs (AMD EPYC).", "r²SCAN-based global hybrid single point with band energies, 4 runs (16 atoms): from 38 s (15 k-points, bands at 1 k-point) to 3.5 min (30 k-points, bands at 4 k-points) on 16 vCPUs, summing to 8.7 min.", "r²SCAN+SOC single point with band energies (16 atoms, 20 k-points, with a search for the band edges over many further k-points): 22 s on 16 vCPUs (AMD EPYC).", "r²SCAN-based global hybrid+SOC single point with band energies, 2 runs (16 atoms, 15 k-points, bands at 1 k-point): 4.4 to 5.7 min each on 32 vCPUs.", "Together these used 7.8 vCPU-hours."]}}